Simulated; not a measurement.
{"formula": "CaPo", "space_group": "Fm-3m", "property": "effective masses", "method": {"name": "r²SCAN+rVV10 without spin–orbit coupling or phonons, as the bare bands' conductivity masses, averaged over each edge's carriers at 300 K", "program": "The DFT code and BoltzTraP2 26.3.1", "known_error": "Without spin–orbit coupling, masses in compounds of Tl, Pb, Bi, Po or At can be far off, and in our tests on two lead chalcogenides were about four times the measured ones or more."}, "notes": ["The distance to the next band is the least at one k-point, among the states within 0.1 eV of the edge.", "Spin–orbit coupling on its heavy atoms can change the masses markedly.", "Spin–orbit coupling splits a degenerate valence top, and in our tests on nine cubic crystals made the holes' density-of-states mass 1.8 times lighter.", "The remaining notes are on the crystal's structure and ground state.", "Nearly all the compounds of Po from which the hull is built are copies of like elements' compounds, so a missing competing phase is likelier than usual.", "Without spin–orbit coupling, the gap in r²SCAN+rVV10 of a compound of Pb, Bi or Po can be far wider than the real one, as it is in PbTe and Bi₂Te₃.", "With spin–orbit coupling a gap in r²SCAN+rVV10 is usually too narrow, so it needn't be nearer the real one than the gap without."], "structure": {"cell": {"a": 6.502}, "sites": [["Ca", "4a", 0, 0, 0], ["Po", "4b", 0.5, 0.5, 0.5]], "relaxed_in": "r²SCAN+rVV10", "starting_structure": "a calculated one from the Materials Cloud three-dimensional crystals database, as copied in the data set Massive Atomic Diversity"}, "values": {"electron_mass_mₑ": 0.36, "electron_density_of_states_mass_mₑ": 0.95, "effective_density_of_conduction_states_at_300_K_per_cm3": 2.3e+19, "conduction_bottom_at": "X", "distance_to_the_next_conduction_band_eV": 1.77, "hole_mass_mₑ": 0.54, "hole_density_of_states_mass_mₑ": 0.99, "effective_density_of_valence_states_at_300_K_per_cm3": 2.5e+19, "valence_top_at": "Γ", "distance_to_the_next_valence_band_eV": 0.0}, "ground_state": {"method": "r²SCAN+rVV10", "program": "dft", "energy_above_hull_meV_per_atom": 0, "magnetic_order": "none"}, "notes_on_the_results": {"notes": ["Three bands meet at the valence top."]}, "run_times": {"this_property": ["r²SCAN+rVV10 single point with band energies, 6 runs (2 atoms, 5×5×5 k-mesh): from 4 s (bands at 35 k-points) to 8 s (bands at 320 k-points) on 4 vCPUs (AMD EPYC), summing to 33 s.", "BoltzTraP2, band interpolation and Boltzmann transport (2 atoms, 4 bands, 286 irreducible k-points): 17 s on 4 vCPUs (Intel Xeon).", "Together these used 3.3 vCPU-minutes."]}}